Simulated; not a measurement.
{"formula": "MgZr2Se4", "space_group": "P2/m", "property": "orbital make-up of the electronic states", "method": {"name": "r²SCAN, with Löwdin's projections of the states", "program": "our DFT code", "known_error": "In our tests on 61 crystals, our DFT code and VASP agreed within 0.05 eV on a centre and 1 point on a share nine times in ten, but another choice of orbitals often changes a share by 10 to 60% of itself, and typically moves a centre by 0.1 eV, or by 0.3 for an early metal's d and 0.7 for a metal's p."}, "notes": ["Our DFT code projects the states on free atoms' orbitals, made orthogonal by Löwdin's method, and our own script averages over energy, so counts and shares are approximate.", "A shell's centre is the mean energy of the middle 80% of its filled states, over all its element's atoms, and its marks are the means around their 10% and 90% points. Its count includes its share of the bonds, so a formally empty shell has one too.", "Energies are from the Fermi level, and states are counted down to −17 eV. A shell may have gaps between its marks, so its centre is a mean and needn't be a level. Weight in a distant band can pull a mark far out, and the centre too.", "Densities of states are of both spins, and are converged to about 5%, except beside narrow peaks and in dips. Those at the Fermi level are averaged over about 0.1 eV, so beside a steep edge they take in its tail.", "The rest of the states lies in shells that aren't named, such as most elements' outer s, or in no orbital, as between the atoms. Most metals' empty p shells aren't projected on, so their neighbours' counts and shares take in part of that weight.", "These states are calculated without spin–orbit coupling, which would split Se 4p."], "structure": {"cell": {"a": 6.455, "b": 3.773, "c": 6.585, "beta": 90.92}, "sites": [["Mg", "1a", 0, 0, 0], ["Zr", "1c", 0, 0, 0.5], ["Zr", "1h", 0.5, 0.5, 0.5], ["Se", "2m", 0.3336, 0, 0.2519], ["Se", "2n", 0.172, 0.5, 0.7581]], "relaxed_in": "r²SCAN", "starting_structure": "a calculated one from the Alexandria database"}, "values": {"filled_shells": {"Zr 4d": {"electrons_per_atom": 2.9, "centre_eV": null, "lower_mark_eV": null, "upper_mark_eV": -0.3}, "Se 4p": {"electrons_per_atom": 4.7, "centre_eV": -4.12, "lower_mark_eV": -5.9, "upper_mark_eV": -2.6}}, "states_at_the_fermi_level_per_eV_per_atom": 0.41, "mean_states_per_eV_per_atom_in_ranges_from_the_fermi_level": {"−1.5 to 0 eV": 0.19, "−0.3 to 0 eV": 0.41, "0 to 0.3 eV": 0.46, "0 to 1.5 eV": 0.52}, "shares_at_the_fermi_level_percent": {"Zr 4d": 77, "Se 4p": 16, "the rest": 7}, "states_at_the_fermi_level_per_eV_per_atom_of_its_element": {"Zr 4d": 1.1, "Se 4p": 0.11}}, "ground_state": {"method": "r²SCAN", "program": "our DFT code", "energy_above_hull_meV_per_atom": 54, "magnetic_order": "none"}, "notes_on_the_results": {"notes": ["Part of Zr 4d lies far down, among the s bands, which pull its lower mark down to −9.2 eV, and can pull its centre too, which comes out at −3.44 eV, so neither is given as a value.", "Within 1.5 eV of the Fermi level the density of states, per eV and atom and averaged over about 0.1 eV, is highest (0.58) at +0.65 eV. Unaveraged, it is under 0.002, as in a gap or a very light band, from about −1.52 to −1.02 eV."]}, "run_times": {"this_property": ["Our DFT code, r²SCAN single point with density of states (7 atoms, 360 k-points, 1,700-point k-mesh for the density of states): 35 s on 16 vCPUs (AMD EPYC)."]}}